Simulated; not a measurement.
{"film": "amorphous In–Ga–Zn oxide (In:Ga:Zn = 3:2:1)", "defect": "one H in an oxygen vacancy", "method": "Plane-wave PAW DFT in VASP 6.6.1, with the potentials In_d, Ga_d_GW, Zn, O and H, at 450 eV, in a periodic amorphous cell of about 72 metal atoms, made self-consistent at the one k-point (¼, ¼, ¼). Each run begins with a rough one in PBEsol, which in a charged cell gives a BRMIX warning, as it starts from neutral atoms. Every run is a single point at a structure that r²SCAN relaxed in our DFT code, in a cell that a learned potential had quenched. A defect's structure is a minimum from a search about one site. It needn't be the lowest there, nor its charge the stable one. The cell has one defect for about 100 O, and a uniform background cancels any charge. Its O are matched to the perfect film's by the least movement, which also names any vacant site, and a distance from the defect is from the nearest of that site and its H. r²SCAN and LAK are meta-GGAs, and HSE06 is a screened hybrid. A quadrupole coupling, as NMR sees it, is C_Q = eQV_zz/h, where V_zz is the largest principal value in size of the electric field gradient at the nucleus, with the atoms at rest and no spin. η is that tensor's asymmetry, from 0 to 1, and near 1 the sign of C_Q means little. Q is 2.85783 for ²H, −25.58 for ¹⁷O, 772 for ¹¹⁵In, 107 for ⁷¹Ga and 122 for ⁶⁷Zn, in mb (Pyykkö, Mol. Phys. 116, 1328, 2018), the last good to 8%. The cores are frozen, so their polarisation is left out. The atoms described are any H, any hydroxyl's O, the nearest metal to any H on metal and, where electrons are trapped, the nearby metal or pair of metals whose spheres gain most s electrons in r²SCAN. Beside an H, those must also match the metals that hold the electrons in our DFT code. If that leaves no O or no metal, the most changed one is added, which is that within 4 Å whose 1s level the defect moves most, up or down. In, Ga and Zn count as bonded to O within 2.65, 2.35 and 2.5 Å, and to H within 2.45, 2.2 and 2.25, and H to O within 1.3.", "film's_making": "The film is modelled by 8 cubic, periodic and stoichiometric cells of 174 atoms, with no surface and no hydrogen of their own. A learned potential cooled each from a melt, at 10 K/ps from 1,900 to 700 K, at no pressure. r²SCAN relaxed the cells to zero pressure, though a cube keeps a shear stress of about 1 GPa, and aged them: it put a vacancy (neutral, and +2) or a proton at each O, or a hydride beside each metal atom, relaxed, undid that and relaxed again, and kept any form that was over 0.04 eV lower with no O–O or metal–metal bond. A wider search can still find lower ones. A sputtered or ALD film isn't made so, and its structure may differ.", "known_errors": "Against PySCF's r²SCAN with all electrons in 11 small molecules, the gradients at In, Ga and Zn were on average 10 to 12% too small with the usual potentials, and 2 to 4% with semicore ones, which free the next s and p shells. With either they were about 4% too small at O, and 3% too large at H. In four cells of amorphous InGaZnO₄, semicore potentials raised In's by 10%, Ga's by 9% and Zn's by 4%. No value here is corrected for that. In five defects' cells with the usual potentials, a cutoff of 600 eV or four k-points moved an element's in r²SCAN by under 1% on average. No larger cell was tried, and no second code has repeated a film.", "lab_check": "Against seven measured couplings of Zn, Ga and O in crystalline oxides and hydroxides, r²SCAN's median miss was 20%, which misses our bar of 15%, LAK's 20% and HSE06's 18%. r²SCAN's were 20 to 26% too small at three Ga, 43% at the one Zn, and up to 17% too large at three O. With semicore potentials, which we tried afterwards, its median miss was 18%. We found none at In or H, or in a film.", "series": "Quadrupole couplings: single H atoms in oxygen vacancies in amorphous In–Ga–Zn oxide (In:Ga:Zn = 3:2:1)", "cell": {"name": "cell 3, site 129", "atoms_with_no_defect": "In36 Ga24 Zn12 O102", "side_Å": 12.99, "film's_density_g/cm³": 6.15}, "charge": "+1", "hydrogen_is": "H on metal", "metals_about_the_vacant_site_in_the_perfect_film": "InGaZn2", "atoms_within_4_Å_of_the_defect_or_described_below,_by_their_numbers_in_this_cell,_xyz_in_Å": "the vacant site: -0.50 0.03 0.64; H 173: 0.00 0.00 0.00; Ga 56: 0.13 -1.58 -0.18; Zn 68: 0.92 1.07 -0.81; O 90: -0.89 -2.01 1.29; In 12: 0.59 1.23 2.49; O 152: -1.96 0.02 -1.60; Zn 60: -2.97 0.05 -0.01; O 128: 0.73 2.36 0.67; O 101: -0.09 -0.52 3.40; O 91: -2.76 1.80 0.76; O 165: 1.84 -2.15 -0.55; O 166: 2.25 -0.13 1.96; O 130: -0.38 -2.32 -1.92; O 98: 0.44 1.62 -2.56; Ga 47: -1.69 -1.48 3.20; O 106: 2.91 1.23 -0.63; O 117: -1.17 2.40 2.94; In 20: -1.14 3.45 1.06; In 22: -2.04 1.94 -2.40; Ga 54: 3.63 0.27 0.85; O 110: -3.04 -0.23 3.38; Zn 70: -3.16 1.63 2.75; In 28: -1.52 -1.14 -3.29; O 132: -1.29 3.51 -1.16; In 34: 1.78 -1.54 3.50", "about_this_form": ["The film doesn't go back once this defect is undone, so its changes include a lasting rearrangement."], "nuclei": [{"nucleus": "²H of atom 173", "is": "an H on metal", "neighbours_(and_how_many_O_each_metal_has)": "Ga at 1.60 Å (3 O), Zn at 1.62 Å (3 O); nearest O at 2.53 and 2.55 Å", "C_Q_MHz": {"r²SCAN": 0.09, "LAK": 0.093, "HSE06": 0.091}, "η": {"r²SCAN": 0.43, "LAK": 0.42, "HSE06": 0.44}}, {"nucleus": "¹⁷O of atom 130", "is": "the most changed O within 4 Å", "neighbours_(and_how_many_O_each_metal_has)": "Ga at 1.95 Å (3 O), In at 2.14 Å (5 O), In at 2.15 Å (6 O), In at 2.36 Å (6 O)", "from_the_defect_Å": 3.03, "in_the_perfect_film": "In at 2.07 Å (5 O), In at 2.10 Å (6 O), In at 2.12 Å (6 O)", "moved_from_there_Å": 0.29, "in_the_perfect_film_in_r²SCAN": {"C_Q_MHz": 5.72, "η": 0.34}, "C_Q_MHz": {"r²SCAN": 2.33, "LAK": -2.21, "HSE06": 2.42}, "η": {"r²SCAN": 0.99, "LAK": 0.95, "HSE06": 0.97}}, {"nucleus": "⁷¹Ga of atom 56", "is": "the nearest metal to an H on metal", "neighbours": "O at 1.84, 1.84 and 1.95 Å; H at 1.60 Å; nearest metal Zn at 2.83 Å", "from_the_defect_Å": 1.6, "in_the_perfect_film": "O at 1.81, 1.83, 1.87 and 1.99 Å; nearest metal In at 3.04 Å", "moved_from_there_Å": 1.11, "in_the_perfect_film_in_r²SCAN": {"C_Q_MHz": -28.8, "η": 0.58}, "C_Q_MHz": {"r²SCAN": -20.9, "LAK": -20.7, "HSE06": -21.8}, "η": {"r²SCAN": 0.82, "LAK": 0.84, "HSE06": 0.82}}], "other_atoms_within_4_Å": {"columns": "the atom (and its neighbours), its distance from the defect in Å, C_Q in MHz in the perfect film in r²SCAN, the same here in r²SCAN, LAK and HSE06, and η here in r²SCAN", "rows": ["Zn 68 (3 O and 1 H, was 4 O) 1.62 44.4 18.5 18.9 18.8 0.96", "O 90 (InGa2) 2.18 -4.78 -5.74 -5.49 -5.93 0.82", "In 12 (5 O, was 6 O) 2.46 -134 146 144 154 0.90", "O 152 (In2Zn, was In2Zn2) 2.53 2.96 5.12 4.73 5.32 0.34", "Zn 60 (3 O, was 4 O) 2.55 24.6 54.2 55.2 54.8 0.22", "O 128 (In3Zn) 2.56 -2.91 -2.96 -2.84 -3.16 0.28", "O 101 (In2Ga) 2.85 3.64 5.29 4.87 5.56 0.56", "O 91 (InGaZn2) 2.87 -1.49 -2.02 -1.94 -2.03 0.85", "O 165 (In2Ga) 2.88 5.04 3.50 3.30 3.64 0.78", "O 166 (In2Ga, was In2Ga2) 2.98 -4.01 5.16 4.81 5.38 0.84", "O 98 (InGaZn2, was GaZn2) 3.06 4.36 3.77 3.57 3.90 0.42", "Ga 47 (5 O) 3.20 12.1 17.2 17.4 17.7 0.64", "O 106 (In2GaZn, was In2Ga) 3.22 3.36 -1.82 -1.73 -1.90 0.76", "O 117 (In3Zn) 3.37 -2.42 -2.39 -2.22 -2.57 0.87", "In 20 (6 O) 3.51 116 106 104 111 0.45", "In 22 (6 O) 3.70 292 290 288 305 0.38", "Ga 54 (4 O) 3.73 13.3 -22.2 -22.3 -23.2 0.41", "O 110 (Ga2Zn) 3.75 5.66 5.40 5.04 5.63 0.28", "Zn 70 (5 O) 3.76 7.8 -8.1 -8.2 -8.5 0.71", "In 28 (5 O) 3.80 247 170 166 179 0.77", "O 132 (In3Zn) 3.91 -3.23 -3.54 -3.37 -3.72 0.46", "In 34 (6 O) 3.98 221 169 167 178 0.90"]}, "run_times": ["r²SCAN ground state, with core levels and field gradients, in VASP, 2 runs (174 atoms): 684 to 928 s each on 16 vCPUs (AMD EPYC).", "LAK ground state, with core levels and field gradients, in VASP (174 atoms): 769 s on 16 vCPUs (AMD EPYC).", "HSE06 ground state, with core levels and field gradients, in VASP (174 atoms): 2,888 s on 16 vCPUs (AMD EPYC)."]}